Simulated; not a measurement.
{"formula": "SiCl2", "space_group": "Pnma", "property": "electric field gradients and quadrupole couplings", "method": {"name": "r²SCAN+rVV10", "program": "dft", "known_error": "In our tests on 74 crystals, 83 quadrupole couplings of various elements lay typically 10% from the measured ones, and within 25% four times in five, though small ones can be far off."}, "notes": ["The gradients are for atoms at rest. Vzz is the tensor's principal value of largest size. A coupling is the size of eQVzz/h, for the isotope's tabulated quadrupole moment Q (Stone, IAEA, INDC(NDS)-0833, 2021). A site's number counts its element's sites in the structure's order.", "The remaining notes are on the crystal's structure and ground state.", "The gap of a halide in r²SCAN+rVV10 is typically 25 to 35% too narrow, by our tests."], "values": {"sites": {"Si": {"Vzz_1e21_V_per_m2": -4.63, "asymmetry": 0.72}, "Cl1": {"Vzz_1e21_V_per_m2": 19.8, "asymmetry": 0.06, "Vzz_axis": "towards a neighbouring Si", "isotope": "35Cl", "quadrupole_coupling_size_MHz": 39.1, "highest_NQR_line_MHz": 19.6}, "Cl2": {"Vzz_1e21_V_per_m2": 19.8, "asymmetry": 0.07, "Vzz_axis": "towards a neighbouring Si", "isotope": "35Cl", "quadrupole_coupling_size_MHz": 39.1, "highest_NQR_line_MHz": 19.6}}}, "structure": {"cell": {"a": 6.49, "b": 3.954, "c": 12.7}, "sites": [["Si", "4c", 0.0947, 0.25, 0.0126], ["Cl", "4c", 0.202, 0.25, 0.1645], ["Cl", "4c", 0.3327, 0.25, 0.9065]], "relaxed_in": "r²SCAN+rVV10", "starting_structure": "a calculated one from the Materials Project"}, "ground_state": {"method": "r²SCAN+rVV10", "program": "dft", "energy_above_hull_meV_per_atom": 75, "magnetic_order": "none"}, "notes_on_the_results": {"notes": ["By Löwdin's projections, Cl1's p orbital along the axis of Vzz holds 1.54 electrons, and the two across it 1.90 each on average; Cl2's p orbital along the axis of Vzz holds 1.54 electrons, and the two across it 1.90 each on average. These counts move charge from anions to cations, so they compare only between sites with like neighbours, and to about 0.03 electron. In our tests such counts followed large changes of a gradient, but not always those of about 10%.", "The remaining notes are on the crystal's structure and ground state.", "The crystal's relaxation began in space group P2_12_12_1 with 12 atoms in the primitive cell, and ended within 0.03 Å of the higher symmetry of space group Pnma."]}, "run_times": {"this_property": ["r²SCAN+rVV10 single point with electric field gradients (12 atoms, 112 k-points): 20 s on 4 vCPUs (AMD EPYC).", "r²SCAN+rVV10 single point (12 atoms, 112 k-points): 23 s on 4 vCPUs (AMD EPYC).", "Together these used 2.9 vCPU-minutes."]}}